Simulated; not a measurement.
{"formula": "KGdW2O8", "space_group": "C2/c", "property": "lattice thermal conductivity", "of": {"temperature_K": 600}, "method": {"name": "the phonons' Boltzmann equation with three-phonon, four-phonon and isotope scattering but none by spins, and wave-like tunnelling between branches, on forces from r²SCAN", "program": "The DFT code, phono3py 4.13 and FourPhonon 1.3, with our own scripts for the force constants", "known_error": "In our test of r²SCAN near 300 K on 7 crystals with such strongly damped phonons, it was typically a factor of 1.4 from the measured value, and mostly too low. None of those was a metal or a magnet, or held hydrogen."}, "notes": ["The conductivity is a mean over directions, for the perfect lattice as it is at 0 K, whether or not that survives to this temperature.", "The force constants were fitted to the forces in 70 randomly displaced supercells, with Born charges found by perturbation theory with PBEsol+U, on the crystal as relaxed in that, with a U of 6.2 eV on W.", "The forces are those of the antiferromagnetic state that was calculated, at 0 K. Heat that the spins carry is left out, and so is their scattering of phonons. That scattering would lower the lattice's part, above all where the spins are disordered. In our test at 300 K, MnF₂, MnO and MnTe, and NiO and Fe₂O₃ with a U, came out at 0.7 to 1.4 times their measured conductivities, but Cr₂O₃ at 3.4 times.", "The strongest bonds set the cubic forces' share, which says little of a loosely held atom.", "The carriers' medians are weighted by the heat that each mode carries, and that of the free path needn't be the product of the other two. These medians follow whichever modes still carry the heat, so more scattering can raise them.", "Branches are counted from the lowest at each wavevector.", "The phonons' mesh has 250 wavevectors, and a listed mode's share of the heat is that of all its equivalent wavevectors together. The modes nearest Γ also stand for the longer waves that the mesh misses, so their shares, and those of the lowest frequencies, depend on the mesh. The four-phonon rates are sampled at random, so the lifetime and share of a mode that is scattered mostly that way can be far off.", "Tunnelling between branches is in the conductivity, and is left out of the shares of the heat and of the medians.", "The heat capacity and the diffusivity too are the vibrations' alone.", "Wavevectors q are in the reciprocal axes of the conventional cell. After ≡ comes the shortest equivalent one.", "The values leave out spin–orbit coupling.", "The remaining notes are on the crystal's structure and ground state.", "In a wide-gap oxide of Ti, V, Nb, Ta, Mo or W, the gap in r²SCAN is typically 0 to 15% below the measured edge of absorption, by our tests.", "r²SCAN can choose the wrong magnetic order, or give one to a crystal that really has none."], "caution": "Some of these results are doubtful; see the notes after them.", "values": {"conductivity_W_per_m_K": 1.5, "conductivity_by_axis_W_per_m_K": {"a": 1.4, "b": 1.2, "c": 1.9}, "principal_conductivities_W_per_m_K": [1.2, 1.3, 1.9], "isotopically_pure_conductivity_W_per_m_K": 1.5, "conductivity_in_100_nm_grains_W_per_m_K": 1.4, "conductivity_by_axis_within_one_100_nm_grain_W_per_m_K": {"a": 1.4, "b": 1.1, "c": 1.8}, "frequency_below_which_heat_is_carried_in_100_nm_grains_cm-1": {"50%": 60, "90%": 640}, "percent_of_heat_by_the_lowest_three_branches_in_100_nm_grains": 56, "lattice_thermal_diffusivity_mm2_per_s": 0.53, "isochoric_heat_capacity_MJ_per_m3_K": 2.83, "heat_carriers": {"median_free_path_nm": 4.7, "median_speed_km_per_s": 2.2, "median_lifetime_ps": 2.3, "percent_of_heat_capacity_that_carries_half_the_heat": 1.3}, "frequency_below_which_heat_is_carried_cm-1": {"50%": 55, "90%": 619}, "percent_of_heat_by_frequency_cm-1": {"0 to 100": 66, "100 to 200": 10, "200 to 300": 6, "300 to 400": 5, "400 to 500": 2, "500 to 600": 0, "600 to 700": 3, "700 to 800": 3, "over 800": 4}, "percent_of_heat_by_branch": {"1": 16, "2": 24, "3": 19, "4": 3, "5": 2, "6": 1, "7 to 72": 34}, "modes_that_carry_the_most_heat": [{"branch": 3, "at": "q = (0, 1/5, 0)", "equivalent_wavevectors": 2, "frequency_cm-1": 31, "speed_km_per_s": 4.7, "lifetime_ps": 13, "percent_of_heat": 4.0}, {"branch": 2, "at": "q = (1/5, 1/5, 0)", "equivalent_wavevectors": 4, "frequency_cm-1": 26, "speed_km_per_s": 2.4, "lifetime_ps": 16, "percent_of_heat": 3.0}, {"branch": 3, "at": "q = (1/5, 0, 0)", "equivalent_wavevectors": 2, "frequency_cm-1": 39, "speed_km_per_s": 4.6, "lifetime_ps": 6.0, "percent_of_heat": 2.5}, {"branch": 2, "at": "q = (0, 1/5, 0)", "equivalent_wavevectors": 2, "frequency_cm-1": 19, "speed_km_per_s": 2.8, "lifetime_ps": 19, "percent_of_heat": 2.1}, {"branch": 3, "at": "q = (1/5, 1/5, 0)", "equivalent_wavevectors": 4, "frequency_cm-1": 48, "speed_km_per_s": 4.4, "lifetime_ps": 3.3, "percent_of_heat": 2.1}, {"branch": 3, "at": "q = (1/5, 1/5, −1/5)", "equivalent_wavevectors": 4, "frequency_cm-1": 50, "speed_km_per_s": 3.9, "lifetime_ps": 3.8, "percent_of_heat": 2.0}, {"branch": 1, "at": "q = (1/5, 1/5, 0)", "equivalent_wavevectors": 4, "frequency_cm-1": 24, "speed_km_per_s": 2.6, "lifetime_ps": 8.7, "percent_of_heat": 1.9}, {"branch": 2, "at": "q = (1/5, 0, −1/5)", "equivalent_wavevectors": 2, "frequency_cm-1": 26, "speed_km_per_s": 2.9, "lifetime_ps": 9.2, "percent_of_heat": 1.7}], "heat_capacity_weighted_anharmonic_linewidth_percent_of_frequency": 4.3, "cubic_forces_at_classical_thermal_displacements_percent_of_harmonic": 20, "four_phonon_percent_of_heat_carrying_phonons_scattering": 16, "tunnelling_percent_of_conductivity": 33}, "structure": {"cell": {"a": 10.718, "b": 10.46, "c": 7.593, "beta": 130.83}, "sites": [["K", "4e", 0, 0.2009, 0.25], ["Gd", "4e", 0, 0.7725, 0.25], ["W", "8f", 0.1954, 0.4993, 0.2361], ["O", "8f", 0.0241, 0.3928, 0.9729], ["O", "8f", 0.1274, 0.0796, 0.6875], ["O", "8f", 0.1904, 0.4256, 0.4428], ["O", "8f", 0.2277, 0.1568, 0.1293]], "relaxed_in": "r²SCAN", "starting_structure": "a measured one from the Crystallography Open Database"}, "ground_state": {"method": "r²SCAN", "program": "dft", "energy_above_hull_meV_per_atom": 0, "magnetic_order": "antiferromagnetic", "kind_of_order_is_decided_in_this_method": false}, "notes_on_the_results": {"notes": ["The direction of the lowest principal value lies along b.", "The conductivity would be 14% higher without four-phonon scattering, and unchanged in the relaxation-time approximation.", "Our own correction for the longest sound waves, which phono3py's mesh samples poorly, gives 9% of the conductivity.", "The grains' walls are taken to scatter every phonon. The conductivity in grains includes 0.49 W/(m K) of tunnelling, which was calculated again with the walls' scattering added to the modes' widths. The values by axis within one grain include tunnelling.", "Tunnelling isn't calculated again for the mean values without four-phonon scattering and with one isotope of each element, but is held at 0.49 W/(m K).", "By the fitted force constants, the lowest optical mode at Γ is 77 cm⁻¹, with 44% of its kinetic energy on W and 39% on Gd; and the lowest mode of the waves that double the cell, at the zone-boundary point q = (1, 0, 0) ≡ (0, 1, 0), is 43 cm⁻¹, moving the atoms mostly along a, with 63% of its kinetic energy on W, 19% on O and 18% on Gd. A mode can be low because its atoms are heavy, so these shares needn't show which atom is held most loosely.", "At 600 K its phonons are strongly damped. Heat then also shifts their frequencies, which is left out, and can change the value by a third or more.", "A separate calculation of its harmonic spectrum, by frozen waves, found no imaginary mode at its own wavevectors.", "The remaining notes are on the crystal's structure and ground state.", "The magnetic order is undecided, since the lowest states are too close to rank with confidence.", "The gap depends on the order: in r²SCAN and on the same k-points, another state, with a net moment of 7.0 μB per formula unit, has a gap that is 0.06 eV narrower."]}, "run_times": {"this_property": ["Drawing of randomly displaced supercells: 3 s on 4 vCPUs (Intel Xeon).", "r²SCAN single point, 74 runs (spin-polarised): from 13 s (72 atoms, 4 k-points) to 71 s (120 atoms, 6 k-points) on 16 vCPUs (AMD EPYC), summing to 39 min.", "PBEsol+U single point (24 atoms, 3×3×3 k-mesh, spin-polarised): 16 s on 4 vCPUs (AMD EPYC).", "PBEsol+U single point (24 atoms, 5×5×5 k-mesh, spin-polarised): 28 s on 16 vCPUs (AMD EPYC).", "PBEsol+U relaxation (24 atoms, 3×3×3 k-mesh, spin-polarised, 8 steps): 25 s on 16 vCPUs (AMD EPYC).", "PBEsol+U single point with band energies, 2 runs (24 atoms, 5×5×5 k-mesh, spin-polarised): 35 s (bands at 77 k-points) and 38 s (bands at 37 k-points) on 16 vCPUs (AMD EPYC).", "PBEsol+U DFPT permittivity and Born charges with their ground state (24 atoms, 3×3×3 k-mesh, further k-points of its own for the field's response, spin-polarised): 53 s on 16 vCPUs (AMD EPYC).", "phono3py and FourPhonon, phonon Boltzmann transport with three-phonon scattering and randomly sampled four-phonon processes, after a fit of force constants to given forces (24 atoms, 250 three-phonon q-points): 7.4 min on 16 vCPUs (AMD EPYC).", "Together these used 13 vCPU-hours."]}}